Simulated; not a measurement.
{"formula": "Ca4Al6O12(SO4)", "space_group": "I-4", "property": "Pockels effect", "method": {"name": "r²SCAN perturbation theory for χ⁽²⁾, the Raman tensors, the Born charges and the vibrations at Γ, in a clamped cell at 0 K and at low optical frequency", "program": "The DFT code, with our own scripts for combining those by Veithen, Gonze and Ghosez's formula", "known_error": "In our tests on ten bulk crystals with gaps over 1.5 eV in r²SCAN, a main entry was typically 16% from the measured one and 0.6 to 1.3 times it, but three or four times off against films of AlN and GaN, and other entries were rougher."}, "notes": ["r is in Voigt's notation, with x, y and z along a, b and c. Symmetry gives the entries that aren't listed, and all change sign in the inverted crystal.", "Each largest value is over all polarisations of the light and directions of the field. The field's sense, which isn't given, is the one that makes r positive, and its parts' signs follow that.", "A field E changes the refractive index n by −n³rE/2.", "The remaining notes are on the crystal's structure and ground state.", "The gap in r²SCAN is typically 20 to 30% too narrow, by our tests."], "structure": {"cell": {"a": 9.232, "c": 9.31}, "sites": [["Ca", "8g", 0.2032, 0.2689, 0.0317], ["Al", "2a", 0, 0, 0], ["Al", "2b", 0, 0, 0.5], ["Al", "8g", 0.0131, 0.2489, 0.7458], ["S", "2c", 0, 0.5, 0.25], ["O", "8g", 0.0156, 0.3697, 0.1585], ["O", "8g", 0.0283, 0.841, 0.9057], ["O", "8g", 0.0701, 0.1474, 0.5978], ["O", "8g", 0.1477, 0.663, 0.7008]], "relaxed_in": "r²SCAN", "starting_structure": "a calculated one from the Alexandria database"}, "values": {"largest_r_pm_per_V": 0.96, "largest_n3r_pm_per_V": 3.72, "largest_n3r_over_the_permittivity_along_the_field_pm_per_V": 0.5, "of_the_largest_r": {"light_polarised": "at θ = 67° from z and φ = −28° from x", "field": "at θ = 34° from z and φ = −48° from x", "electrons_part_pm_per_V": 0.2, "ions_part_pm_per_V": 0.76, "clamped_permittivity_along_the_field": 7.66, "vibrations_that_give_most": [{"frequency_cm-1": 87, "part_pm_per_V": 0.3, "kinetic_energy": "60% on O and 28% on Ca"}]}, "of_the_largest_n3r_over_the_permittivity": {"light_polarised": "at θ = 59° from z and φ = −28° from x", "field": "at θ = 52° from z and φ = −48° from x", "refractive_index": 1.573, "r_pm_per_V": 0.94, "electrons_part_pm_per_V": 0.2, "ions_part_pm_per_V": 0.74, "clamped_permittivity_along_the_field": 7.34, "vibrations_that_give_most": [{"frequency_cm-1": 87, "part_pm_per_V": 0.19, "kinetic_energy": "60% on O and 28% on Ca"}, {"frequency_cm-1": 68, "part_pm_per_V": 0.1, "kinetic_energy": "77% on O and 12% on Ca"}]}, "r_pm_per_V": {"r63": 0.78, "r41": 0.72, "r13": -0.53, "r51": -0.17}, "electrons_parts_pm_per_V": {"r63": 0.13, "r41": 0.13, "r13": -0.14, "r51": -0.14}, "ions_parts_pm_per_V": {"r63": 0.65, "r41": 0.59, "r13": -0.38, "r51": -0.03}, "refractive_indices_for_light_polarised": {"across c": 1.573, "along c": 1.572}}, "measured": ["Measured on Ca4Al6O12(SO4) (cubic, distorted sodalite type, I4132): refractive index 1.569 (at 589 nm).", "Measured on Ca4Al6SO16 (cubic): refractive index 1.568.", "Measured on Ca4Al6(SO4)O12 (ye'elimite, I4132): refractive index 1.568 (at 589 nm).", "Measured on Ca4Al6O12SO4 (phase not stated): refractive index 1.568 (at 589 nm, only one index listed)."], "ground_state": {"method": "r²SCAN", "program": "dft", "energy_above_hull_meV_per_atom": 18, "magnetic_order": "none"}, "notes_on_the_results": {"notes": ["The electrons' response keeps r²SCAN's own gap, which is about 5.1 eV on its k-mesh, though a mesh can miss the band edges. The cell is clamped, as above its acoustic resonances, so the part that a piezoelectric strain adds is left out.", "The product n³r is largest for about the same light and field as r.", "The remaining notes are on the crystal's structure and ground state.", "Another structure of this formula, one from the Materials Project in space group Aem2, lies 8 meV per atom below the crystal."]}, "run_times": {"this_property": ["r²SCAN DFPT Raman tensors and χ⁽²⁾ with their ground state (27 atoms, 2×2×2 k-mesh, 3×3×3 k-mesh for the density and further k-points of its own for the field's response): 58 s on 16 vCPUs (Intel Xeon).", "r²SCAN DFPT Γ-point phonons, permittivity and Born charges with their ground state (27 atoms, 3×3×3 k-mesh, further k-points of its own for the field's response): 2.0 min on 16 vCPUs (Intel Xeon).", "Together these used 48 vCPU-minutes."]}}